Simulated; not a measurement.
{"material": "amorphous Al₅₁Si₂₁Li₁₆Zn₁₂ oxide", "family": "silicate glasses and oxynitrides", "design": {"base": "Al", "second": "Si", "second_percent": 21, "third": "Li", "third_percent": 16, "fourth": "Zn", "fourth_percent": 12, "nitrogen": 0}, "nominal_atomic_percent": {"Al": 21.38, "Li": 6.71, "O": 58.07, "Si": 8.81, "Zn": 5.03}, "method": "One cell of this glass, which learned potentials quenched from the melt and DFT then relaxed. One cell's values scatter about the glass's. Springs kept the hot anions from pairing. So fast a quench leaves more disorder than a real glass has, and the composition may really crystallise or unmix. VASP then calculated the cells in r²SCAN+rVV10 at one k-point, without spin. A cell counts as relaxed if no force is over 0.15 eV/Å. A learned potential proposes how the ions follow a strain or a field, and directions in which it slides are pinned. That can leave one cell's modulus a fifth too high. The moduli are Voigt's averages, an upper bound. Neighbours are counted within 1.32 times the cation's usual distance to its three nearest anions, and their means are over the cations. The mean bond length averages each kind of bond's median. The formation energy is from the elements' crystals and molecules, whose runs had their own cutoff and k-meshes, with no correction. The electrons' responses are plain r²SCAN's. The spectrum is of independent electrons on a finer mesh, with the empty bands raised by HSE06's shift. Tauc's line is fitted where α is 30,000 to 200,000 per cm, and no gap is given where it ends well below the cells' lowest transitions. The index is at 633 nm, from ε∞ in a finite field, with that spectrum's dispersion.", "check_against_measurements": {"summary": "Against measurements on dense films and bulk glasses of oxides and oxynitrides, this method's mean error, and its root-mean-square error in a change, were: density 1% low and 5% (45 cases); Young's modulus 18% low and 21% (29 cases); index 1% high and 3% (34 cases); dielectric constant κ 3% low and 37% (76 cases); Tauc gap 13% low and 23% (31 cases, and 1 with no value). Over amorphous materials of all sorts, they were 1% high and 2% for 50 bond lengths, and 1% high and 13% for 53 coordination numbers. No formation energy or thermal conductivity was compared.", "properties": {"density": {"bar": "met", "least_change_taken_as_resolved": "12%"}, "Young's modulus": {"bar": "missed, with an error in a change of 21% (23% among films), against a bar of 11% and 64% for predicting no change", "least_change_taken_as_resolved": "26%"}, "refractive index": {"bar": "missed, with an error in a change of 4.1% among films, against a bar of 3.5% and 19% for predicting no change", "least_change_taken_as_resolved": "7%"}, "dielectric constant κ": {"bar": "missed, with an error in a change of 37% (45% among films), against a bar of 15% and 90% for predicting no change", "least_change_taken_as_resolved": "57%"}, "Tauc gap": {"bar": "missed, with an error in a change of 23%, against a bar of 9% and 39% for predicting no change", "least_change_taken_as_resolved": "26%"}, "mean bond length": {"bar": "missed, with an error in a change of 2.7% among films, against a bar of 2% and 22% for predicting no change", "least_change_taken_as_resolved": "4%"}, "mean coordination number": {"bar": "missed, with an error in a change of 13% (15% among films), against a bar of 10% and 69% for predicting no change", "least_change_taken_as_resolved": "17%"}}}, "atoms_in_the_cell": {"Al": 21, "Li": 7, "O": 56, "Si": 8, "Zn": 5}, "density_g_per_cm3": 2.949, "youngs_modulus_gpa": 90.277, "mean_coordination": 4.171, "mean_bond_length_angstrom": 1.826, "formation_energy_ev_per_atom": -2.901, "static_dielectric_constant": 7.191, "refractive_index": 1.616, "tauc_gap_ev": 5.022, "bulk_modulus_gpa": 64.664, "shear_modulus_gpa": 35.617, "electronic_dielectric_constant": 2.573, "hse06_gap_between_levels_at_gamma_ev": 5.312, "failures": [], "structure_from_the_learned_potential": {"cubic_cell_side_angstrom": 10.521, "positions_angstrom": {"Al": [[9.887, 10.157, 3.779], [3.757, 0.105, 1.351], [3.383, 7.232, 9.289], [3.013, 7.705, 6.072], [0.747, 7.066, 10.215], [6.568, 1.947, 7.762], [10.292, 4.12, 0.281], [2.395, 5.416, 1.183], [2.916, 2.985, 0.427], [4.686, 5.0, 3.522], [0.087, 7.01, 2.814], [0.608, 9.587, 1.52], [6.046, 8.375, 10.36], [1.925, 5.177, 4.323], [9.531, 5.779, 5.435], [4.608, 10.429, 4.494], [9.947, 9.849, 9.547], [5.722, 7.463, 7.486], [9.872, 5.299, 8.38], [5.367, 5.407, 0.616], [3.451, 1.792, 7.862]], "Li": [[8.293, 8.783, 6.5], [9.004, 3.059, 7.402], [0.047, 2.333, 4.772], [5.267, 10.468, 8.816], [8.236, 6.345, 10.298], [4.405, 5.094, 6.248], [1.452, 3.386, 8.291]], "O": [[2.904, 2.602, 9.28], [9.182, 3.799, 1.628], [6.188, 8.635, 8.665], [9.862, 9.206, 7.929], [6.654, 4.942, 10.099], [2.174, 8.519, 9.422], [2.78, 2.893, 6.672], [7.92, 5.688, 4.652], [1.2, 6.708, 1.524], [4.76, 7.094, 10.483], [3.739, 9.137, 5.315], [7.266, 1.502, 1.486], [8.303, 9.488, 2.504], [1.748, 3.387, 4.386], [5.015, 1.348, 7.324], [9.938, 4.631, 6.661], [2.693, 6.059, 5.602], [0.748, 0.537, 4.615], [8.679, 1.816, 4.195], [4.355, 3.668, 4.633], [2.282, 9.827, 1.825], [1.423, 3.893, 0.905], [2.515, 0.242, 7.789], [10.357, 8.574, 0.231], [8.205, 5.934, 8.362], [0.398, 6.814, 8.284], [10.386, 0.58, 2.206], [3.362, 1.197, 4.7], [0.276, 5.807, 4.11], [5.966, 5.122, 2.282], [3.911, 4.46, 0.688], [2.293, 6.067, 9.967], [7.145, 3.579, 7.796], [8.577, 0.15, 10.093], [10.216, 3.639, 9.071], [7.258, 7.595, 0.792], [0.922, 0.218, 9.916], [8.921, 6.762, 2.408], [5.274, 6.061, 4.792], [6.458, 1.453, 9.416], [6.709, 7.718, 3.417], [6.715, 7.749, 6.076], [4.765, 10.233, 2.75], [0.209, 8.711, 3.113], [9.995, 5.787, 10.29], [9.609, 7.401, 6.077], [3.71, 10.467, 10.073], [3.044, 5.431, 2.928], [8.74, 9.971, 5.13], [6.327, 0.454, 4.695], [5.655, 5.716, 7.757], [1.462, 8.468, 6.462], [6.091, 9.998, 0.485], [7.861, 1.365, 6.726], [3.176, 1.772, 1.649], [3.924, 7.53, 7.608]], "Si": [[6.899, 4.992, 8.49], [7.859, 0.818, 5.207], [7.17, 0.684, 0.088], [3.103, 2.762, 5.087], [2.303, 10.149, 9.31], [0.099, 7.984, 7.186], [6.692, 6.804, 4.76], [7.833, 7.97, 2.267]], "Zn": [[1.827, 1.026, 2.977], [7.943, 4.947, 2.54], [1.983, 10.314, 5.869], [8.995, 1.979, 2.203], [6.657, 0.054, 2.672]]}}, "structure_relaxed_by_dft": {"cubic_cell_side_angstrom": 10.512, "positions_angstrom": {"Al": [[9.886, 10.139, 3.773], [3.76, 0.093, 1.352], [3.38, 7.211, 9.274], [3.011, 7.694, 6.061], [0.754, 7.063, 10.197], [6.559, 1.952, 7.756], [10.284, 4.109, 0.286], [2.402, 5.412, 1.176], [2.916, 2.978, 0.434], [4.682, 4.996, 3.518], [0.096, 6.999, 2.803], [0.603, 9.577, 1.509], [6.032, 8.371, 10.353], [1.918, 5.167, 4.316], [9.524, 5.768, 5.426], [4.61, 10.418, 4.498], [9.922, 9.839, 9.535], [5.71, 7.47, 7.475], [9.868, 5.293, 8.376], [5.371, 5.397, 0.616], [3.44, 1.783, 7.859]], "Li": [[8.279, 8.791, 6.501], [9.017, 3.034, 7.427], [0.037, 2.342, 4.774], [5.262, 10.456, 8.816], [8.237, 6.339, 10.299], [4.398, 5.089, 6.254], [1.463, 3.41, 8.266]], "O": [[2.901, 2.597, 9.275], [9.179, 3.803, 1.639], [6.176, 8.639, 8.656], [9.852, 9.205, 7.914], [6.661, 4.943, 10.088], [2.166, 8.495, 9.422], [2.764, 2.883, 6.668], [7.913, 5.682, 4.647], [1.209, 6.707, 1.511], [4.76, 7.076, 10.464], [3.743, 9.124, 5.314], [7.25, 1.509, 1.496], [8.306, 9.492, 2.5], [1.745, 3.376, 4.374], [5.006, 1.342, 7.318], [9.942, 4.625, 6.658], [2.682, 6.045, 5.599], [0.747, 0.539, 4.612], [8.664, 1.845, 4.205], [4.352, 3.668, 4.635], [2.276, 9.813, 1.813], [1.426, 3.887, 0.907], [2.504, 0.235, 7.784], [10.336, 8.563, 0.224], [8.205, 5.94, 8.346], [0.395, 6.811, 8.276], [10.379, 0.579, 2.205], [3.363, 1.192, 4.691], [0.271, 5.796, 4.099], [5.963, 5.121, 2.281], [3.912, 4.451, 0.68], [2.289, 6.044, 9.943], [7.138, 3.583, 7.78], [8.561, 0.159, 10.086], [10.202, 3.625, 9.065], [7.247, 7.599, 0.792], [0.909, 0.209, 9.909], [8.923, 6.759, 2.395], [5.265, 6.061, 4.786], [6.446, 1.482, 9.416], [6.718, 7.717, 3.415], [6.713, 7.747, 6.073], [4.76, 10.215, 2.756], [0.209, 8.699, 3.103], [9.997, 5.774, 10.274], [9.596, 7.394, 6.061], [3.703, 10.449, 10.064], [3.038, 5.417, 2.923], [8.737, 9.972, 5.116], [6.323, 0.464, 4.704], [5.646, 5.723, 7.749], [1.459, 8.456, 6.448], [6.076, 9.998, 0.479], [7.861, 1.354, 6.742], [3.183, 1.762, 1.65], [3.914, 7.526, 7.598]], "Si": [[6.896, 4.998, 8.477], [7.857, 0.83, 5.212], [7.153, 0.697, 0.092], [3.1, 2.755, 5.083], [2.294, 10.128, 9.305], [0.094, 7.976, 7.172], [6.686, 6.801, 4.756], [7.837, 7.971, 2.26]], "Zn": [[1.833, 1.021, 2.975], [7.934, 4.948, 2.555], [1.984, 10.301, 5.859], [8.988, 1.978, 2.207], [6.651, 0.056, 2.682]]}}, "run_times": ["melt and quench on the learned potential PET-MAD-S 1.6 (with VASP's single points, to correct its pressure), 6 runs (97 to 101 atoms): 9,764 to 11,131 s each on 4 vCPUs (AMD EPYC).", "r²SCAN+rVV10 relaxation in VASP, 6 runs (97 to 101 atoms): 378 to 949 s each on 16 vCPUs (AMD EPYC, Intel Xeon).", "r²SCAN response to a field in VASP, 4 runs (97 to 101 atoms): 651 to 940 s each on 16 vCPUs (AMD EPYC, Intel Xeon).", "r²SCAN+rVV10 force constants in VASP, 4 runs (97 to 101 atoms): 861 to 1,508 s each on 16 vCPUs (AMD EPYC).", "r²SCAN+rVV10 elastic constants in VASP, 6 runs (97 to 101 atoms): 1,236 to 2,686 s each on 16 vCPUs (AMD EPYC).", "HSE06 levels in VASP, 4 runs (97 to 101 atoms): 100 to 163 s each on 16 vCPUs (AMD EPYC).", "r²SCAN optical spectrum in VASP, 4 runs (97 to 101 atoms): 306 to 651 s each on 16 vCPUs (AMD EPYC, Intel Xeon)."]}